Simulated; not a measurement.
{"formula": "DyZn3P3", "space_group": "P6_3/mmc", "property": "band gap", "method": {"name": "HSE06, without phonons or spin–orbit coupling", "program": "our DFT code", "known_error": "In our tests on six semiconductors with 4f electrons in the core, HSE06's gap was narrower than the measured one, mostly an edge of absorption, by 0.35 eV on average and by up to 0.6."}, "notes": ["Real 4f levels can lie within the gap, and absorb light below it.", "The remaining notes are on the crystal's structure and ground state.", "Dy is calculated as trivalent, with its 4f electrons held in the core, so their moment and levels are left out. Its PAW file is pslibrary's, regenerated with an added f projector that was set by agreement with VASP."], "values": {"band_gap_eV": 0.76, "gap_type": "indirect", "valence_top_at": "Γ", "conduction_bottom_at": "M", "least_direct_gap_eV": 1.96, "least_direct_gap_at": "Γ"}, "structure": {"cell": {"a": 3.97, "c": 19.762}, "sites": [["Dy", "2a", 0, 0, 0], ["Zn", "2c", "1/3", "2/3", 0.25], ["Zn", "4f", "1/3", "2/3", 0.6288], ["P", "2d", "1/3", "2/3", 0.75], ["P", "4f", "1/3", "2/3", 0.0845]], "relaxed_in": "r²SCAN", "starting_structure": "a calculated one from the Materials Project"}, "ground_state": {"method": "r²SCAN", "program": "our DFT code", "energy_above_hull_meV_per_atom": 0, "band_gap_eV": 0.41, "magnetic_order_without_4f_moments": "none"}, "run_times": {"this_property": ["Our DFT code, HSE06 single point with band energies (14 atoms, 98 k-points, bands at 3 k-points): 3.4 min on 16 vCPUs (Intel Xeon)."]}}